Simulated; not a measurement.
{"formula": "Ag2HgGeS4", "space_group": "I-42m", "property": "point defect", "of": {"defect": "Cr on Ge's site"}, "method": {"name": "DD-RSH-CAM supercell at one k-point, with the atoms held where r²SCAN left them after a search in PBEsol, and corrected for its size", "program": "Our DFT code for the hybrid's energies, with VASP 6.6.1 for the search and the defect's orbitals, our DFT code for the band gap and the permittivities, and pydefect 0.10.1 for the correction", "known_error": "Only four levels of V to Ni in semiconductors were checked, which were 0.5 eV from measured ones on average and up to 1.2. Those checks against measurement, and any on this hybrid's levels in the notes, took its energies from VASP, and weren't repeated with our DFT code's, which are used here."}, "notes": ["Those differ slightly, which adds to the error of any difference between the runs, and can by itself fail a check.", "Charges from +2 to −4 were calculated, in a supercell of 48 atoms whose images lie 10.6 Å apart. There, at one mean-value k-point, away from Γ, VASP relaxed 37 defect structures with PBEsol, and then, with r²SCAN, the best at each charge that the defect held. A relaxation stops, often at its first step in the second functional, once it is predicted to gain under 4 meV more in the first or 8 meV in the second, and that gain is counted. One that runs out of steps may have up to 50 meV left. The size correction (after Kumagai and Oba) uses a static permittivity of 10.2 to 15.4 by axis, from our DFT code's perturbation theory with r²SCAN. That functional gives this crystal a direct gap of only 0.55 eV, so the permittivity is a rough one, from a coarse k-mesh that avoids the points of high symmetry.", "Where Cr has a partly filled d or f shell, its levels are less sure, since its structures and spins come from semilocal functionals, and a hybrid too can misplace such a shell.", "Only the nearest neighbours are listed, so longer bonds may be left out.", "The remaining notes are on the crystal's structure and ground state.", "r²SCAN puts Cu's and Ag's filled d levels too high, so such a compound's gap is typically 0.6 to 1.1 eV too narrow, and can close."], "caution": "Some of these results are doubtful; see the notes after them.", "structure": {"cell": {"a": 5.627, "c": 11.701}, "sites": [["Ag", "4d", 0, 0.5, 0.25], ["Hg", "2a", 0, 0, 0], ["Ge", "2b", 0, 0, 0.5], ["S", "8i", 0.2232, 0.2232, 0.3837]], "relaxed_in": "r²SCAN", "starting_structure": "a calculated one from the Alexandria database"}, "values": {"host_band_gap_eV": 1.57, "stable_charges": [0, -1], "transition_levels": [{"charges": "0/-1", "above_valence_band_eV": 0.72, "below_conduction_band_eV": 0.85}]}, "ground_state": {"method": "r²SCAN", "program": "our DFT code", "energy_above_hull_meV_per_atom": 11, "magnetic_order": "none"}, "notes_on_the_results": {"notes": ["VASP then ran DD-RSH-CAM on six of the defect's structures and on the perfect cell, with the atoms held. Those are the states that were stable in r²SCAN or might become so, with any other spin that lay lowest in PBEsol but that neither of the two could hold, and the hybrid hasn't tested any other charge. The valence-band top is the perfect cell's highest level, moved by r²SCAN's step from its k-point to the true top, and the gap of 1.6 eV is DD-RSH-CAM's by our DFT code. These values leave out spin–orbit coupling, which narrows the ground state's gap by 0.03 eV. DD-RSH-CAM's share of exact exchange falls from 100% at short range to 13% at long range, which is the inverse of the crystal's electronic permittivity, and is half way between at 0.4 Å. Our DFT code then ran each of VASP's DD-RSH-CAM supercells again, with its own PAW files, starting from VASP's spins, and sought no other spin. The hybrid's energies and forces, the potentials for its size corrections and the perfect cell's levels are all our DFT code's. VASP's runs give only the shapes and heights of the defect's orbitals, which decide whether a state counts, and the atoms' shares of the spin.", "As the Fermi level rises through the gap, the defect's charge goes from 0 to −1. (0/−1) lies 0.72 eV above the valence-band top and 0.85 eV below the conduction-band bottom. No positive state was found to be stable in the gap (though the crossing (+1/0) lies only 0.06 eV inside the valence band).", "Counting from the valence-band top, the study from r²SCAN's energies, in HSE06's gap of 1.2 eV, has (+1/0) at 0.41 eV. That puts (+1/0) 0.82 eV below HSE06's conduction-band bottom.", "At a charge of 0, with two unpaired electrons and 79% of the atoms' spin on one Cr, it has 4 S at 2.21 Å, where Ge had 4 S at 2.24 Å. At a charge of −1, with three unpaired electrons and 90% of the atoms' spin on one Cr, it has 4 S at 2.27 Å, where Ge had 4 S at 2.24 Å.", "In DD-RSH-CAM some of the charge is in a band at a charge of −3 and −4, so those are left out.", "At a charge of +1, DD-RSH-CAM leaves a force of 0.9 eV/Å, net of any in the perfect cell, on an atom of a localised state that misses being stable by 0.06 eV, so that state might gain up to some tenths of an eV by relaxing.", "The remaining notes are on the crystal's structure and ground state.", "The crystal lies 11 meV per atom above another structure of this formula, one from the Materials Project in space group Pc."]}, "run_times": {"this_property": ["Our DFT code, r²SCAN DFPT permittivity and Born charges with their ground state (8 atoms, 200 k-points, further k-points of its own for the field's response): 34 s on 16 vCPUs (AMD EPYC).", "Our DFT code, RPA@r²SCAN dielectric matrix at one q-point with its ground state (8 atoms, 4 k-points, 773 empty bands, 150 eV screening cutoff): 11 s on 16 vCPUs (Intel Xeon).", "Our DFT code, DD-RSH-CAM single point (8 atoms, 75 k-points): 44 s on 16 vCPUs (Intel Xeon).", "Our DFT code, DD-RSH-CAM's screened stand-in single point with band energies (8 atoms, 75 k-points, bands at 3 k-points): 66 s on 16 vCPUs (Intel Xeon).", "Our DFT code, HSE06 single point with band energies (8 atoms, 75 k-points, bands at 3 k-points): 53 s on 16 vCPUs (AMD EPYC).", "Our DFT code, r²SCAN single point with band energies (8 atoms, 5×5×5 k-mesh, bands at 4 k-points): 11 s on 4 vCPUs (AMD EPYC).", "Our DFT code, r²SCAN DFPT permittivity and Born charges with their ground state (8 atoms, 75 k-points): 4.5 min on 4 vCPUs (AMD EPYC).", "Our DFT code, r²SCAN DFPT Γ-point phonons with their ground state (8 atoms, 75 k-points): 8.2 min on 16 vCPUs (AMD EPYC).", "pydefect, finite-size charge corrections, 49 runs: 2 to 5 s each on 4 vCPUs, summing to 2.0 min.", "Our DFT code, DD-RSH-CAM single point of a supercell, 7 runs (48 atoms, 1 k-point): from 4.1 min to 23 min (spin-polarised) on 4 vCPUs (Intel Xeon), summing to 89 min.", "Its runs, timed or not, include those on the perfect crystal, and the semilocal search for the defect's structures."]}}